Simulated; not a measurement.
{"formula": "C32H28Br2CuN4", "space_group": "P-1", "property": "magnetic ground state among collinear orders", "method": {"name": "r²SCAN+rVV10", "program": "dft", "known_error": "On insulators without a U in our tests, it told rightly whether a magnet has a net moment or is an antiferromagnet in 124 of 135, missed measured ordered moments by 0.4 μB on average, and gave an order to 9 of 22 that really have none. Its competing phases and elements may have used any of our builds. Put on one zero, their energies agreed within 0.13 meV per atom in nine of ten, but about one magnetic run in fifty ended in another state."}, "notes": ["The moments are spins alone, and a site's is that within a sphere whose radius is about 0.4 of its atom's shortest bond.", "A label such as N1 counts that element's sites, in the structure's order.", "r²SCAN binds monovalent Cu in halides too weakly against divalent Cu and the metal, by 0.3 to 0.5 eV for each Cu atom in our tests against measurement. So it makes the real CuCl, CuBr and CuI unstable, and halides with less Cu too stable.", "Without a U, the gap in r²SCAN+rVV10 of a compound with moments on an open d shell can be several times too narrow."], "caution": "Some of these results are doubtful; see the notes after them.", "structure": {"cell": {"a": 6.058, "b": 7.329, "c": 15.351, "alpha": 101.73, "beta": 96.97, "gamma": 94.05}, "sites": [["N", "2i", 0.1957, 0.1962, 0.0845], ["N", "2i", 0.4789, 0.4098, 0.1362], ["H", "2i", 0.0193, 0.9188, 0.5742], ["H", "2i", 0.1121, 0.6463, 0.2941], ["H", "2i", 0.1569, 0.3779, 0.527], ["H", "2i", 0.1874, 0.4914, 0.8142], ["H", "2i", 0.2027, 0.8366, 0.4484], ["H", "2i", 0.2495, 0.2268, 0.3451], ["H", "2i", 0.2412, 0.8745, 0.8894], ["H", "2i", 0.2501, 0.5731, 0.6799], ["H", "2i", 0.2676, 0.5003, 0.9293], ["H", "2i", 0.3569, 0.3217, 0.8467], ["H", "2i", 0.4001, 0.045, 0.6517], ["H", "2i", 0.4322, 0.2628, -0.0006], ["H", "2i", 0.4332, 0.1729, 0.4618], ["H", "2i", 0.5099, 0.0202, 0.8093], ["Cu", "1a", 0, 0, 0], ["C", "2i", 0.0231, 0.1867, 0.2225], ["C", "2i", 0.0692, 0.908, 0.6431], ["C", "2i", 0.0823, 0.1744, 0.312], ["C", "2i", 0.186, 0.2652, 0.1743], ["C", "2i", 0.1916, 0.8852, 0.8202], ["C", "2i", 0.2708, 0.6393, 0.3338], ["C", "2i", 0.2826, 0.9786, 0.6863], ["C", "2i", 0.3229, 0.7471, 0.4204], ["C", "2i", 0.3166, 0.371, 0.5662], ["C", "2i", 0.3217, 0.4675, 0.8633], ["C", "2i", 0.3438, 0.9658, 0.775], ["C", "2i", 0.3626, 0.4021, 0.2072], ["C", "2i", 0.3728, 0.2858, 0.0639], ["C", "2i", 0.3683, 0.4804, 0.6526], ["C", "2i", 0.4244, 0.5231, 0.2967], ["C", "2i", 0.4712, 0.2576, 0.5294], ["Br", "2i", 0.1557, 0.7624, 0.0759]], "relaxed_in": "r²SCAN+rVV10", "starting_structure": "a measured one from the Crystallography Open Database"}, "values": {"magnetic_order": "ferromagnetic", "kind_of_order_is_decided_in_this_method": false, "net_moment_μB_per_formula_unit": 1.0, "magnetisation_T": 0.018, "site_moments_μB": {"N1": 0.04, "Cu": 0.55, "Br": 0.11}}, "ground_state": {"method": "r²SCAN+rVV10", "program": "dft", "energy_above_hull_meV_per_atom": 183}, "notes_on_the_results": {"notes": ["The lowest orders that were compared lie within 1 meV per magnetic atom of each other, so in this method the crystal would order only below about 10 K, if at all, unless other pairs of spins couple more strongly.", "The magnetic order is undecided, since the lowest states are too close to rank with confidence. One of them has opposed spins and no net moment, and the values are for another.", "This is the lowest state found from nine collinear starts. With the full k-points, and relaxed only where that promised a gain, the best other state, in which the share of Cu–Cu pairs that are opposed is all at 6.06 Å, none at 7.33 Å and all at 15.35 Å, lies within 0.1 meV per Cu of it."]}}